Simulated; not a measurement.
{"formula": "SiO2", "space_group": "C222_1", "property": "dielectric response", "method": {"name": "r²SCAN perturbation theory, at 0 K", "program": "dft", "known_error": "In our tests against measurements, in r²SCAN, electronic permittivities of main-group and closed-shell compounds were typically 4% too high (65 crystals), and static ones under 20 were 4% off (85, mostly measured at room temperature)."}, "notes": ["The indices and the reflectance, at normal incidence, hold well below the gap and above the vibrations, and the polarisability is by Clausius and Mossotti's relation. A single permittivity is a mean over directions, and the single index and the reflectance follow from the mean electronic permittivity. The principal indices are listed lowest first, and the birefringence is their spread.", "Tensors have x along a and y in the plane of a and b, and a Born tensor is that of the atom at its site's listed position, with a row for each direction of the field. An element's sites are numbered in the structure's order.", "The listed frequencies are harmonic, at Γ and transverse, with each degenerate set given once. Stability away from Γ wasn't calculated.", "The static permittivity is for a cell that keeps its shape, so it leaves out any part from a piezoelectric strain.", "The remaining notes are on the crystal's structure and ground state.", "The gap in r²SCAN is typically 20 to 30% too narrow, by our tests."], "caution": "The crystal's structure or ground state is in some doubt; see the notes after the results.", "structure": {"cell": {"a": 4.933, "b": 8.82, "c": 8.209}, "sites": [["Si", "8c", 0.0906, 0.1639, 0.4372], ["O", "4a", 0.809, 0, 0], ["O", "4b", 0, 0.1542, 0.25], ["O", "8c", 0.161, 0.2181, 0.9515]], "relaxed_in": "r²SCAN", "starting_structure": "a calculated one from the Materials Project"}, "values": {"static_permittivity": 3.85, "electronic_permittivity": 2.15, "ionic_permittivity": 1.7, "refractive_index": 1.47, "principal_refractive_indices": [1.467, 1.467, 1.469], "birefringence": 0.002, "reflectance_below_the_gap": 0.036, "electronic_polarisability_Å3_per_formula_unit": 2.96, "static_permittivity_tensor": [[3.83, 0, 0], [0, 3.86, 0], [0, 0, 3.86]], "electronic_permittivity_tensor": [[2.15, 0, 0], [0, 2.15, 0], [0, 0, 2.16]], "born_charges_e": [{"site": "Si", "mean": 3.36, "tensor": [[3.34, 0.24, -0.13], [-0.19, 3.34, 0], [0.33, 0.05, 3.4]]}, {"site": "O1", "mean": -1.66, "tensor": [[-1.11, 0, 0], [0, -2.67, -0.55], [0, -0.55, -1.2]]}, {"site": "O2", "mean": -1.72, "tensor": [[-1.14, 0, -0.35], [0, -1.03, 0], [-0.57, 0, -3.0]]}, {"site": "O3", "mean": -1.67, "tensor": [[-2.22, -0.73, 0.46], [-0.71, -1.49, 0.26], [0.47, 0.28, -1.3]]}], "infrared_active_frequencies_cm-1": [52, 63, 126, 228, 254, 336, 339, 377, 422, 429, 446, 451, 462, 500, 699, 781, 784, 808, 1082, 1083, 1087, 1105, 1170, 1183, 1258], "permittivity_that_each_adds": [0.0, 0.0, 0.02, 0.03, 0.02, 0.01, 0.03, 0.0, 0.06, 0.06, 0.14, 0.33, 0.23, 0.12, 0.0, 0.02, 0.03, 0.01, 0.0, 0.2, 0.19, 0.13, 0.05, 0.0, 0.01], "other_optical_frequencies_cm-1": [91, 217, 275, 386, 464, 760, 782, 1086], "highest_polar_longitudinal_frequency_cm-1": 1284}, "measured": ["Measured on SiO2 (amorphous): electronic permittivity 2.25.", "Measured on SiO2 (phase not stated): electronic permittivity 2.37.", "Measured on SiO2 (phase not stated): electronic permittivity 2.3 (square of refractive index).", "Measured on SiO2 (rutile (stishovite), P42/mnm): highest zone-centre phonon 967 cm⁻¹ (Raman scattering).", "Measured on SiO2 (P42/mnm): highest zone-centre phonon 966.2 cm⁻¹ (Raman).", "Measured on SiO2 (quartz, P3121): refractive index 1.544 (at 589 nm, birefringent).", "Measured on SiO2 (quartz, P3121): refractive index 1.55 (visible range).", "Measured on SiO2 (quartz): refractive index 1.544 (at 589 nm, uniaxial crystal).", "Measured: size of the birefringence 0.003 (α-tridymite, at 589 nm).", "Measured: size of the birefringence 0.004 (α-tridymite, at 589 nm).", "Measured on SiO2 (amorphous): static permittivity 3.9 (298 K).", "Measured on SiO2 (amorphous, fused silica): static permittivity 4 (DC).", "Measured on SiO2 (amorphous, fused silica): static permittivity 3.78."], "ground_state": {"method": "r²SCAN", "program": "dft", "energy_above_hull_meV_per_atom": 9, "magnetic_order": "none"}, "notes_on_the_results": {"notes": ["Of the 1.70 that the ions add to the mean permittivity, 0.33 comes from the vibration at 451 cm⁻¹ (kinetic energy 66% O and 34% Si), 0.23 from that at 462 cm⁻¹ (62% O and 38% Si) and 0.20 from that at 1083 cm⁻¹ (76% O and 24% Si). The lowest vibration that adds 0.1 or more is at 446 cm⁻¹ (59% O and 41% Si), and adds 0.14. The polar vibrations' mean frequency, weighted by what each adds and taken over inverse squares, is 545 cm⁻¹. That leaves out those under 336 cm⁻¹, which together add only 0.08.", "The lowest optical vibration's kinetic energy is 63% O and 37% Si, and the highest one's 78% O and 22% Si.", "The remaining notes are on the crystal's structure and ground state.", "The crystal's relaxation began in space group P2_1 with 12 atoms in the primitive cell, and ended within 0.03 Å of the higher symmetry of space group C222_1.", "The crystal lies 9 meV per atom above another structure of this formula, a measured one (COD 9005017) in space group P3_221."]}, "run_times": {"this_property": ["r²SCAN DFPT Γ-point phonons, permittivity and Born charges with their ground state (12 atoms, 48 k-points, further k-points of its own for the field's response): 19 s on 16 vCPUs (AMD EPYC)."]}}